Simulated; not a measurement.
{"formula": "Ca3Pd8Ag", "space_group": "R3m", "property": "optical response and colour of a metal", "method": {"name": "r²SCAN", "program": "dft", "known_error": "In our tests on 21 metals, its reflectance near 633 nm missed the measured one by 4 percentage points in the median, but by 19 to 28 in copper, TiN and AuAl₂, and in an earlier test by 38 in VN."}, "notes": ["The spectrum is that of independent particles, without local fields or spin–orbit coupling. The free electrons' damping isn't calculated, but taken as 0.1 eV. The transitions between bands are smeared by 0.1 eV, and their lifetimes, which would smooth peaks and dips, are left out.", "A reflectance is a flat surface's at normal incidence, and the colour is that of its mirror reflection in daylight. They and ε are means over polarisations. The film is free-standing and has that mean ε, and the sunlight is AM1.5G. The sphere is far smaller than the wavelength, and a value for a range is a mean over photon energy.", "The lowest plasmon is taken as the first energy at which ε₁ rises through zero with an ε₂ under 2, or under 5 if that zero is sharp. The strongest peak of energy loss can lie far higher. Over 8 eV ε₁ often grazes zero, so the plasmon can be many eV wide, and another zero could have counted. Its energy hasn't been tested against measurement."], "structure": {"cell": {"a": 5.366, "c": 26.297}, "sites": [["Ca", "3a", 0, 0, 0], ["Ca", "3a", 0, 0, 0.1293], ["Ca", "3a", 0, 0, 0.5131], ["Pd", "3a", 0, 0, 0.3175], ["Pd", "3a", 0, 0, 0.8176], ["Pd", "9b", 0.1669, 0.8331, 0.4005], ["Pd", "9b", 0.1669, 0.8331, 0.9014], ["Ag", "3a", 0, 0, 0.6343]], "relaxed_in": "r²SCAN", "starting_structure": "a calculated one from the Open Quantum Materials Database"}, "values": {"unscreened_plasma_energy_of_free_electrons_eV": 3.61, "least_unscreened_plasma_energy_over_polarisations_eV": 3.3, "polarisation_of_plasmon_and_onset": "across c", "lowest_plasmon_eV": 8.87, "interband_onset_eV": null, "reflectance_percent": {"450 nm": 49, "550 nm": 56, "633 nm": 62, "650 nm": 62}, "permittivity_at_633_nm": {"ε1": -7.9, "ε2": 16}, "interband_ε2": {"0.5 eV": 59, "0.75 eV": 48, "1 eV": 41, "1.25 eV": 33, "1.5 eV": 25, "2 eV": 15, "3 eV": 9.5, "5 eV": 5.0}, "plasmonic_quality_−ε1/ε2_at_633_nm": 0.51, "colour_CIELAB": {"L*": 80, "a*": 1, "b*": 7, "C*": 7}, "sunlight_absorbed_by_an_opaque_piece_percent": 37, "daylight_through_a_10_nm_film_percent": 32, "width_of_hyperbolic_range_eV": 0.0, "absorption_of_a_small_sphere_in_water_um2_per_um3": {"400 to 700 nm": 23, "700 to 1350 nm": 4.9}, "mean_interband_ε2_from_800_to_2500_nm": 40}, "ground_state": {"method": "r²SCAN", "program": "dft", "energy_above_hull_meV_per_atom": 0, "magnetic_order": "none"}, "notes_on_the_results": {"notes": ["The free electrons' plasma energy is 3.61 eV (3.8 across c and 3.3 along c). The plasmon is given for light polarised across c, where the crystal conducts best. With the transitions between bands, the lowest plasmon lies at 8.87 eV, where that polarisation's ε₁ rises through zero and ε₂, with the free electrons' part, is 1.2.", "For light polarised across c, the ε₂ of the transitions between bands is already over 1 at 0.3 eV, the lowest energy that is looked at, so no onset is given. A clear window, in which it stays under 1 just above the plasmon, is looked for only where the plasmon lies under 5 eV.", "At 633 nm, depending on the polarisation, it reflects 61% across c and 64% along c, a contrast of 3 points.", "The absorption of a small sphere of it in water has no strong, clear peak between 0.5 and 5 eV, but rises to 86 μm² per μm³ by 5 eV. The sphere's plasmon needs ε₁ near −3.5 and a small ε₂."]}, "run_times": {"this_property": ["r²SCAN single point with independent-particle optics (12 atoms, 256 k-points, 217 bands, k·p interpolation between the k-points): 3.1 min on 4 vCPUs (AMD EPYC)."]}}